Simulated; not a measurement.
{"formula": "Sc3Ag2Ga", "space_group": "P4/mmm", "property": "Bader charges", "method": {"name": "r²SCAN, with Bader's analysis of the density", "program": "our DFT code", "known_error": "In our tests on over 100 crystals, our DFT code's and VASP's mean charges of an element differed by 0.01 e in the median, and by about 0.3 e at most, in perchlorates, where our DFT code's match a calculation with all the electrons."}, "notes": ["Sites are numbered by element in the order of the structure's list, and are given only where an element's atoms differ by 0.05 e or more.", "A Bader charge is not an oxidation state: in a salt it's usually smaller, and in an alloy it also counts how the atoms share the space.", "Our own script averages the atoms' charges, and gives any maximum of the density on a bond between two like atoms of a non-metal or metalloid to those atoms.", "Electrons between the atoms, as in an electride, count as an atom's unless the density has a maximum there."], "structure": {"cell": {"a": 3.38, "c": 10.241}, "sites": [["Sc", "1a", 0, 0, 0], ["Sc", "2g", 0, 0, 0.3386], ["Ag", "2h", 0.5, 0.5, 0.1725], ["Ga", "1d", 0.5, 0.5, 0.5]], "relaxed_in": "r²SCAN", "starting_structure": "a calculated one from the Alexandria database"}, "values": {"mean_charges_e": {"Sc": 1.5, "Ag": -1.5, "Ga": -1.49}, "charges_of_unlike_sites_e": {"Sc1": 1.55, "Sc2": 1.47}, "mean_basin_volumes_Å3": {"Sc": 12.1, "Ag": 27.3, "Ga": 26.0}}, "ground_state": {"method": "r²SCAN", "program": "our DFT code", "energy_above_hull_meV_per_atom": 21, "magnetic_order": "none"}, "run_times": {"this_property": ["Our DFT code, r²SCAN single point with Bader charges (6 atoms, 726 k-points): 16 s on 4 vCPUs (AMD EPYC)."]}}